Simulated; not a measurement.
{"formula": "La2O2Te", "space_group": "I4/mmm", "property": "point defect", "of": {"defect": "Te vacancy"}, "method": {"name": "DD-RSH-CAM supercell at one k-point, with the atoms held where r²SCAN left them after a search in PBEsol, and corrected for its size", "program": "VASP 6.6.1, with our DFT code for the band gap and the permittivities, and pydefect 0.10.1 for the correction", "known_error": "Seven anion vacancies' levels were 0.2 eV from measured ones on average."}, "notes": ["Charges from +2 to 0 were calculated, in a supercell of 60 atoms whose images lie 11.7 Å apart. There, at one mean-value k-point, away from Γ, VASP relaxed six defect structures with PBEsol, and then, with r²SCAN, the best at each charge that the defect held. A relaxation stops, often at its first step in the second functional, once it is predicted to gain under 4 meV more in the first or 8 meV in the second, and that gain is counted. One that runs out of steps may have up to 50 meV left. The size correction (after Kumagai and Oba) uses a static permittivity of 16 to 24 by axis.", "In our tests on nine oxides of Zn, Cd or main-group metals, DD-RSH-CAM's gap was always wider than the measured one, by 0.7 eV on average. So this gap may be too wide, and levels may lie nearer one edge or both than is given.", "The remaining notes are on the crystal's structure and ground state.", "The gap in r²SCAN is typically 20 to 30% too narrow, by our tests.", "With spin–orbit coupling a gap in r²SCAN is usually too narrow, so it needn't be nearer the real one than the gap without."], "caution": "Some of these results are doubtful; see the notes after them.", "values": {"host_band_gap_eV": 3.06, "stable_charges": [2, 1, 0], "further_charges_may_be_stable": true, "transition_levels": [{"charges": "+2/+1", "above_valence_band_eV": 1.91, "below_conduction_band_eV": 1.15}, {"charges": "+1/0", "above_valence_band_eV": 2.45, "below_conduction_band_eV": 0.6}]}, "structure": {"cell": {"a": 4.131, "c": 13.159}, "sites": [["La", "4e", 0, 0, 0.3409], ["O", "4d", 0, 0.5, 0.25], ["Te", "2a", 0, 0, 0]], "relaxed_in": "r²SCAN", "starting_structure": "a measured one from the Crystallography Open Database"}, "ground_state": {"method": "r²SCAN", "program": "our DFT code", "energy_above_hull_meV_per_atom": 0, "magnetic_order": "none"}, "notes_on_the_results": {"notes": ["VASP then ran DD-RSH-CAM on three of the defect's structures and on the perfect cell, with the atoms held. Those are the states that were stable in r²SCAN or might become so, and the hybrid hasn't tested any other charge. The valence-band top is the perfect cell's highest level, moved by r²SCAN's step from its k-point to the true top, and the gap of 3.1 eV is DD-RSH-CAM's by our DFT code. These values leave out spin–orbit coupling, which narrows the ground state's gap by 0.19 eV. DD-RSH-CAM's share of exact exchange falls from 100% at short range to 16% at long range, which is the inverse of the crystal's electronic permittivity, and is half way between at 0.4 Å.", "As the Fermi level rises through the gap, the defect's charge goes from +2 to +1, then 0. (+2/+1) lies 1.91 eV above the valence-band top and 1.15 eV below the conduction-band bottom. (+1/0) lies 2.45 eV above the valence-band top and 0.60 eV below the conduction-band bottom. No negative state was found to be stable in the gap.", "Counting from the valence-band top, the study from r²SCAN's energies, in HSE06's gap of 2.8 eV, has (+2/+1) at 1.62 eV; (+1/0) at 2.17 eV. That puts (+2/+1) 1.16 eV and (+1/0) 0.61 eV below HSE06's conduction-band bottom.", "At a charge of +2, its 8 nearest La (at first 3.59 Å away) move about 0.1 Å outwards, its 8 nearest O (at first 3.88 Å away) move by under 0.05 Å on average, and its 4 nearest Te (at first 4.13 Å away) move about 0.3 Å inwards. At a charge of +1, with one unpaired electron, its 8 nearest La (at first 3.59 Å away) move about 0.05 Å outwards, its 8 nearest O (at first 3.88 Å away) move by under 0.05 Å on average, and its 4 nearest Te (at first 4.13 Å away) move about 0.2 Å inwards. At a charge of 0, its 8 nearest La (at first 3.59 Å away) move by under 0.05 Å on average, its 8 nearest O (at first 3.88 Å away) move by under 0.05 Å on average, and its 4 nearest Te (at first 4.13 Å away) move about 0.1 Å inwards.", "Much of the conduction-band bottom lies on La, whose 4f levels r²SCAN misplaces, so the defect's levels are less sure than usual. No run was made at a negative charge, since the search stops where PBEsol shows no level of the defect's own for more electrons, so such a state isn't ruled out."]}, "run_times": {"this_property": ["Our DFT code, r²SCAN DFPT permittivity and Born charges with their ground state (5 atoms, 147 k-points, further k-points of its own for the field's response): 31 s on 4 vCPUs (AMD EPYC).", "Our DFT code, RPA@r²SCAN dielectric matrix at one q-point with its ground state (5 atoms, 9 k-points, 1,008 empty bands, 150 eV screening cutoff): 8 s on 16 vCPUs (AMD EPYC).", "Our DFT code, DD-RSH-CAM single point (5 atoms, 147 k-points): 26 s on 16 vCPUs (AMD EPYC).", "Our DFT code, DD-RSH-CAM's screened stand-in single point with band energies (5 atoms, 147 k-points, bands at 4 k-points): 47 s on 16 vCPUs (AMD EPYC).", "Our DFT code, r²SCAN single point (5 atoms, 100 k-points): 5 s on 4 vCPUs (AMD EPYC).", "Our DFT code, HSE06 single point with band energies (5 atoms, 147 k-points, bands at 4 k-points): 54 s on 16 vCPUs (AMD EPYC).", "Our DFT code, r²SCAN single point with band energies (5 atoms, 147 k-points, bands at 4 k-points): 6 s on 4 vCPUs (AMD EPYC).", "Our DFT code, r²SCAN DFPT Γ-point phonons, permittivity and Born charges with their ground state (5 atoms, 147 k-points, further k-points of its own for the field's response): 46 s on 4 vCPUs (AMD EPYC).", "pydefect, finite-size charge corrections, 8 runs: 2 to 3 s each on 4 vCPUs, summing to 17 s.", "Its runs, timed or not, include those on the perfect crystal, and the semilocal search for the defect's structures."]}}